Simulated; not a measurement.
{"formula": "Sr2NiRhO6", "space_group": "P2_1/c", "property": "band gap and magnetic moments under pressure", "method": {"name": "r²SCAN+U (U = 2.4 eV on Ni), from cells of slightly less and more volume with the shape and atoms relaxed, at 0 K", "program": "dft", "known_error": "In our tests of r²SCAN on nine mostly stiff crystals without moments, the gap's dE/d ln V was on average 1.0 eV from the measured one and its dE/dP 7 meV per GPa, though a soft crystal's error per GPa can be many times that, and those tests say nothing of a magnet's slopes."}, "notes": ["The remaining notes are on the crystal's structure and ground state.", "r²SCAN+U can choose the wrong magnetic order, or give one to a crystal that really has none."], "caution": "Some of these results are doubtful; see the notes after them.", "values": {"gap_slope_with_pressure_meV_per_GPa": null, "gap_slope_with_log_volume_eV": null, "least_direct_gap_slope_with_log_volume_eV": null, "log_moment_slope_with_log_volume": 0.23, "hydrostatic_bulk_modulus_GPa": 147}, "structure": {"cell": {"a": 5.553, "b": 5.524, "c": 9.6, "beta": 125.27}, "sites": [["Sr", "4e", 0.2522, 0.0183, 0.7498], ["Ni", "2a", 0, 0, 0], ["Rh", "2d", 0.5, 0, 0.5], ["O", "4e", 0.2106, 0.0028, 0.2565], ["O", "4e", 0.2566, 0.7187, 0.0247], ["O", "4e", 0.3067, 0.2298, 0.0238]], "relaxed_in": "r²SCAN+U (U = 2.4 eV on Ni)", "starting_structure": "a calculated one from the Alexandria database"}, "ground_state": {"method": "r²SCAN+U", "program": "dft", "energy_above_hull_meV_per_atom": 0, "band_gap_eV": 0.61, "magnetic_order": "antiferromagnetic"}, "notes_on_the_results": {"notes": ["With 2% less and more volume (steps of 0.02 in ln V), and the shape and atoms relaxed, in the same magnetic order, the pressure changes by +3.07 and −2.79 GPa, which is a bulk modulus of 147 GPa. Each 1% of volume changes a by 0.31%, b by 0.37% and c by 0.31%, and the angles too.", "The r²SCAN+U gap changes by −36 meV when squeezed and by +27 meV when stretched. Those make no single slope. The squeezed side alone gives a dE/d ln V of 1.80 eV and the stretched side 1.33, and neither counts as a result.", "The least direct gap changes by −30 meV when squeezed and by +20 meV when stretched. Those make no single slope. The squeezed side alone gives a dE/d ln V of 1.50 eV and the stretched side 1.02, and neither counts as a result.", "The integral of the spin density's size, which is 0.47 μB per atom, changes by −0.48% when squeezed and by +0.44% when stretched, so d ln m/d ln V is 0.23.", "The remaining notes are on the crystal's structure and ground state.", "In its magnetic order, a distortion shifts atoms by up to 0.02 Å, which is averaged out in the structure that is given.", "The crystal has moments on Rh, which has no U, and in our tests on such compounds the gap in r²SCAN+U was typically a third of HSE06's.", "The ground state leaves out spin–orbit coupling, which is strong on Rh, and can change or remove the moments, and with them the order and any gap."]}, "run_times": {"this_property": ["r²SCAN+U relaxation in a fixed cell, 9 runs (40 atoms, 90 k-points, spin-polarised): from 72 s (1 step) to 3.8 min (6 steps) on 16 vCPUs (AMD EPYC), summing to 23 min.", "r²SCAN+U single point with band energies, 3 runs (40 atoms, 90 k-points, bands at 73 k-points, spin-polarised): 2.5 to 3.0 min each on 16 vCPUs (AMD EPYC), summing to 8.0 min.", "Together these used 8.2 vCPU-hours."]}}